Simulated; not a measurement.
{"formula": "La21Mn8C12Bi7", "space_group": "Fm-3m", "property": "pair of antisites", "of": {"defect": "La and Mn on each other's sites", "ends_as": "another defect, in which an exchanged atom lies far from the site that it was given", "charge": 0}, "method": {"name": "r²SCAN supercell, relaxed in a fixed cell", "program": "dft", "known_error": "It wasn't checked against measurement; in our tests larger cells changed it by up to 0.52 eV, and may change it by more where the two atoms aren't neighbours or leave their sites."}, "notes": ["Two nearby atoms of unlike elements, from among Bi, La and Mn, were exchanged in an antiferromagnetic supercell of 48 atoms that repeats every 11.8 Å, and all atoms were relaxed in the fixed cell.", "An element's sites are numbered in the order in which the structure lists them.", "The values leave out spin–orbit coupling.", "The remaining notes are on the crystal's structure and ground state.", "r²SCAN can give a metal moments that are too large, or that the real one lacks, and can choose the wrong order."], "caution": "The crystal's structure or ground state is in some doubt; see the notes after the results.", "structure": {"cell": {"a": 16.755}, "sites": [["La", "4a", 0, 0, 0], ["La", "32f", 0.1383, 0.1383, 0.1383], ["La", "48i", 0.5, 0.1713, 0.1713], ["Mn", "32f", 0.306, 0.306, 0.306], ["C", "48g", 0.1046, 0.25, 0.25], ["Bi", "4b", 0.5, 0.5, 0.5], ["Bi", "24e", 0.2066, 0, 0]], "relaxed_in": "r²SCAN", "starting_structure": "a measured one from the Crystallography Open Database"}, "values": {"energy_to_exchange_two_nearby_atoms_eV": 3.41}, "ground_state": {"method": "r²SCAN", "program": "dft", "energy_above_hull_meV_per_atom": 0, "magnetic_order": "antiferromagnetic"}, "notes_on_the_results": {"notes": ["The cheapest pair is La3–Mn (3.28 Å), whose exchange takes 3.41 eV.", "The exchanged Mn ends 1.1 Å and the exchanged La ends 1.2 Å from the site that it was given, so the energy is that of what the swap turns into, and not of a plain pair of antisites. The distances that shorten by 0.4 Å or more, to under 3.6 Å, are 1 C–Mn from 2.58 to 1.94 Å, 1 La–Mn from 3.74 to 3.13 Å, 2 La–Mn from 3.99 to 3.38 Å, 1 C–Mn from 2.58 to 2.09 Å and 1 Mn–Mn from 3.28 to 2.82 Å. In all, 1 Mn and 1 La move by 1.1 to 1.2 Å.", "The exchanged atoms' moments: Mn +3.2 μB, against +2.5 on its own site. Each is counted in a sphere whose size follows the atom's shortest bond, so part of a change can come from that. It has a net moment of 1.93 μB.", "A learned potential (PET-OMat) gave DFT its first guesses, and found no other low minimum by pushing the atoms around this pair, leaving aside any in which it goes back. Also relaxed: La3–Mn (3.25 Å) from its first guess, 0.05 eV higher; La3–Mn (3.38 Å), 0.21 eV higher; La3–Mn (3.25 Å) from a pushed guess, 0.32 eV higher; La1–Mn (6.88 Å), 0.64 eV higher; La1–Mn (6.90 Å), 0.67 eV higher; La3–Mn (5.56 Å), 0.90 eV higher; La2–Mn (4.75 Å), 1.13 eV higher. Part of that comparison is only on the relaxation's coarser k-points. Further pairs were relaxed only with that potential, which puts La2–Mn (3.09 Å), La2–Mn (3.12 Å), another La2–Mn (3.09 Å) and 15 more higher, though it can misrank them.", "The remaining notes are on the crystal's structure and ground state.", "In its magnetic order, a distortion shifts atoms by up to 0.09 Å, which is averaged out in the structure that is given."]}, "run_times": {"this_property": ["The learned potential PET-OMat, relaxations of a supercell with an antisite pair (48 atoms, 25 defect positions): 67 s on 16 vCPUs (AMD EPYC).", "r²SCAN relaxation in a fixed cell, 9 runs (48 atoms, 16 k-points, spin-polarised): from 82 s (7 steps) to 6.9 min (8 steps) on 16 vCPUs (AMD EPYC), summing to 35 min.", "r²SCAN single point, 11 runs (48 atoms, spin-polarised): from 37 s (16 k-points) to 6.4 min (5×5×5 k-mesh) on 16 vCPUs (AMD EPYC), summing to 24 min.", "r²SCAN single point (48 atoms, 5×5×5 k-mesh, spin-polarised): 6.3 min on 32 vCPUs (AMD EPYC).", "Together these used 19 vCPU-hours.", "Its runs, timed or not, include those on the perfect crystal."]}}